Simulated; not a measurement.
{"formula": "PdAl", "space_group": "P2_13", "property": "surface energy and work function", "of": {"face": "(1 1 1)", "terminations": ["half a plane of Al, with Pd at 0.25 Å beneath it as cut", "half a plane of Al, with 3 Pd at 0.90 Å beneath it as cut"]}, "method": {"name": "r²SCAN on a slab", "program": "our DFT code", "known_error": "In our r²SCAN tests, work functions were 0.2 eV too low on average and up to 0.7 (37 faces of 16 crystals), and five elements' mean surface energies within 21% of measurement; compounds' are untested."}, "notes": ["The surface stress is rough: in our test on one face of a metal, it went from 0.8 to 1.9 N/m with the mesh and the thickness.", "The cut leaves half of one plane on each side, and a face that ends in a whole plane can have very different values.", "The cut breaks 30.5 Pd–Al (2.56 to 2.65 Å), 14.6 Al–Al (3.01 Å) and 14.6 Pd–Pd (3.00 Å) bonds per nm², for the two new faces together.", "The slab's two sides differ, so its energy and stress are their means, and any pair of numbers is in the order of the terminations.", "The slab is bare and stoichiometric. A learned potential (PET-OMat) chose its cut and starting positions, from which r²SCAN relaxed it, with its middle held. A reconstruction may have been missed, and no other thickness was tried."], "caution": "The crystal's structure or ground state is in some doubt; see the notes after the results.", "values": {"mean_surface_energy_J_per_m2": 1.83, "work_function_eV": [4.25, 4.64], "mean_tensile_surface_stress_averaged_over_directions_N_per_m": 1.0, "outer_atoms_move_out_from_slab_middle_A": [{"Al": -0.14}, {"Al": -0.21}]}, "structure": {"cell": {"a": 4.865}, "sites": [["Pd", "4a", 0.1023, 0.1023, 0.1023], ["Al", "4a", 0.4056, 0.4056, 0.4056]], "relaxed_in": "r²SCAN", "starting_structure": "a calculated one from the Materials Project", "slab": {"atoms": 64, "thickness_A": 11.2, "surface_cell": {"a": 6.88, "b": 11.92, "gamma": 90.0}}}, "ground_state": {"method": "r²SCAN", "program": "our DFT code", "energy_above_hull_meV_per_atom": 0, "magnetic_order": "none"}, "notes_on_the_results": {"notes": ["Another cut of this face gives 1.84 J/m², as the mean of its two sides.", "The remaining notes are on the crystal's structure and ground state.", "Only estimates put some other structures of this formula higher, so one may still be lower. They rest partly on a stored DFT result in VASP's r²SCAN+rVV10, shifted by a fit to the scale of our DFT code's r²SCAN, and partly on a structure that a learned potential relaxed, and DFT didn't."]}, "run_times": {"this_property": ["The learned potential PET-OMat, screening and relaxations of candidate slabs, 3 runs (at most 112 atoms): from 38 s (1 face) to 1.8 min (8 faces) on 16 vCPUs, summing to 3.3 min.", "Our DFT code, r²SCAN relaxation in a fixed cell, 5 runs (cell with vacuum): from 2.0 min (24 atoms, 48 k-points, 4 steps) to 16 min (64 atoms, 24 k-points, 4 steps) on 16 vCPUs, summing to 24 min.", "Our DFT code, r²SCAN single point, 6 runs: from 41 s (32 atoms, 64 k-points, cell with vacuum) to 5.0 min (64 atoms, 40 k-points, cell with vacuum) on 16 vCPUs (AMD EPYC), summing to 10 min.", "Our DFT code, r²SCAN single point, 3 runs (8 atoms): from 59 s (1,536 k-points) to 1.8 min (1,824 k-points) on 4 vCPUs (Intel Xeon), summing to 4.2 min.", "Together these used 10 vCPU-hours.", "These runs were for 5 cuts of its faces together."]}}